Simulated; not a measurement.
{"stack_from_the_bottom_up": "Mo(110) | about 10 Å of melt-quenched MoO2 | Mo(110)", "subject": "The electrical resistance and the adhesion of a thin melt-quenched film between two conductors, as at the floor of a via in a chip's wiring.", "series": ["Films of melt-quenched MoO2 between two crystals of Mo(110) (what changes is the film's thickness)", "Liners between two crystals of Mo(110) (what changes is the liner, which is one sheet, a film of about 1 nm, or a few such films)"], "method": {"structure": "Plane-wave PAW r²SCAN in our DFT code, at 0 K, with a smooth cutoff centred on 540 eV and no spin–orbit coupling. The slab has 186 atoms and 84 Å², with vacuum beyond it and a dipole correction. Its crystals share one plane lattice, at which each bulk was relaxed along the normal. Each lead's outer planes keep that bulk's spacing, and the upper ones move as one block. The rest was relaxed with 10 k-points in the plane and 0.2 eV of Gaussian smearing, with spin. The samples were first relaxed without spin.", "search": "The film's atoms were placed at random and heated to 3750 K between frozen leads, at a chosen density, on the learned potential PET-MAD-XS. It was cooled at once or within up to 7 ps (with every mass set to 40 u), and then briefly warmed to 700 K with the leads and its thickness free. Of 45 such quenches, PET-MAD picked the lowest that kept both leads whole and were nowhere much ordered, or else the least ordered. r²SCAN relaxed 3, which can order one further, and its lowest is given. So they're small samples of a very fast quench, chosen against order, and neither the film's lowest form nor a deposited film.", "resistance": "Landauer transmission at zero bias between two semi-infinite perfect crystals, from plane-wave PAW DFT in our DFT code, in r²SCAN, PBEsol and LDA, all on one structure. The junction's potential comes from a slab of 306 atoms, with about 15 Å or more of each crystal, k-points that span 38 Å or more, a Gaussian smearing of 0.1 eV and no search for lower electronic states. Each crystal's potential comes from a bulk run of its own. The plane waves fade out smoothly around 540 eV in r²SCAN, 510 eV in PBEsol and 540 eV in LDA. The conductance per area, G, is averaged over the electrons' energies at 300 K, with the atoms at rest, and is summed over 62 inequivalent k-points in r²SCAN, on a fixed mesh of 12×10. With G₁ and G₂ the perfect crystals' ballistic conductances, the specific resistance is 1/G − (1/G₁ + 1/G₂)/2, a formula that takes the arriving electrons' directions to be randomised. G is both spins' sum, as if they mixed freely in the crystals. 1 fΩ m² is 10⁻¹⁵ Ω m².", "adhesion": "The stack is parted at the weakest rigid cut that was found, which may run through the film, along one of its faces or just inside a lead. The rigid work of separation leaves each half's atoms as they were. The potentials ranked 70 partings, and r²SCAN their best 3. The relaxed work is the same cut's, and is lowered by any energy that the quenched film frees by rearranging, so that cut or another may relax to much less. The whole film is also parted rigidly from each lead, which strips off any of its light atoms that have bonded to that lead, and can leave one with no neighbour. Each half keeps the stack's plane lattice, and for the relaxed work was shaken and relaxed by r²SCAN, with no search for reconstructions. The energies are single points with 22 k-points and 0.15 eV of smearing, extrapolated to none, each with a search for lower electronic states, which tries other magnetic orders in r²SCAN only. PBEsol and RPBE use r²SCAN's structures, scaled evenly to their own mean volume of the two leads."}, "checks_and_errors": {"resistance": "This method missed its lab check. On sharp joins of 27 pairs of elemental metals, the main method differed from the resistances measured in cold, mostly sputtered multilayers by a factor of 1.8 on average, with 16 too high, and several off by over threefold. A magnet counted by a quarter of the sum of its two spins' resistances. Without the 4 pairs that mix most in those samples the mean factor was 1.6. Where two pairs' measurements differ by over 75%, it ordered them rightly 83% of the time. Through a layer of h-BN it was many orders of magnitude under the one measurement, whose transferred sheet may not have been in clean contact. We found no usable measurement for a conducting liner, a residue or a compound's join. As a second code, SIESTA with TBtrans repeated 88 of our smaller junctions in PBEsol, on the same structures and by the same formula. Of those, 53 had a liner or residue, and 81 were drawn at random. It gave no result on 2 more. It hadn't finished 2 more. Our DFT code's whole resistance differed from SIESTA's by a median 1.9%, and by at most 17%.", "adhesion": "Works of adhesion missed our lab check, on 12 similar pairs, nearly all with Cu. Clean cells at 0 K differed from the measurements, most of which were made hot, by 99% of their size on average (10 too high).", "our_tests_of_these_stacks": "In 12 stacks without a quenched film, longer leads with refined k-points moved the resistance by under 4%, but by 9% through graphene, and in eight denser k-points moved the work by under 1%. The other samples show how much the arrangement matters. No wider repeat or slower quench was tried.", "limits": "Each sample is one small periodic patch, whose atoms are at rest. Semilocal functionals can make an oxide or a nitride conduct too well."}, "layers_in_r²SCAN": {"lower Mo": {"crystal": "bcc", "surface_cells": 12, "principal_strains_in_the_plane_percent": [0.0, 0.0], "strain_along_the_normal_percent": 0.0}, "MoO2": {"atoms": {"Mo": 22, "O": 44}, "atoms_per_nm2": 78.3, "range_of_their_heights_A": 8.88}, "upper Mo": {"crystal": "bcc", "surface_cells": 12, "principal_strains_in_the_plane_percent": [0.0, 0.0], "strain_along_the_normal_percent": 0.0, "least_angle_between_its_closest_rows_and_those_of_the_crystal_below_deg": 0}}, "resistance": {"by_method": {"r²SCAN": {"specific_resistance_fOhm_m2": 15.3, "conductance_per_fOhm_m2": 0.06184, "perfect_crystal's_ballistic_conductance_per_fOhm_m2": 1.16, "percent_of_channels_reflected": 94.7, "specific_resistance_by_spin_fOhm_m2": {"up": 22.5, "down": 46.9}, "change_in_the_resistance_on_every_other_k_point_percent": 1.3}, "PBEsol": {"specific_resistance_fOhm_m2": 7.55, "conductance_per_fOhm_m2": 0.1193, "perfect_crystal's_ballistic_conductance_per_fOhm_m2": 1.2, "percent_of_channels_reflected": 90.0, "specific_resistance_by_spin_fOhm_m2": {"up": 13.5, "down": 17.1}, "change_in_the_resistance_on_every_other_k_point_percent": -0.1}, "LDA": {"specific_resistance_fOhm_m2": 6.24, "conductance_per_fOhm_m2": 0.1415, "perfect_crystal's_ballistic_conductance_per_fOhm_m2": 1.21, "percent_of_channels_reflected": 88.3, "specific_resistance_by_spin_fOhm_m2": {"up": 12.5, "down": 12.5}, "change_in_the_resistance_on_every_other_k_point_percent": -0.9}}, "range_across_methods_as_percent_of_their_mean": 93.5, "what_it_adds_to_a_via_of_10_by_10_nm_in_r²SCAN_ohm": 153, "spin": "r²SCAN's resistance is with spin, and with moments of up to 1.1 μB at or near the film. Without spin the same structure has 7.79 fΩ m² (49% less). PBEsol kept moments too, so the value without spin needn't be the truer one.", "r²SCAN_without_spin": {"specific_resistance_fOhm_m2": 7.79, "conductance_per_fOhm_m2": 0.1156, "perfect_crystal's_ballistic_conductance_per_fOhm_m2": 1.16, "percent_of_channels_reflected": 90.0, "change_in_the_resistance_on_every_other_k_point_percent": -1.5}}, "adhesion": {"the weakest cut": {"rigid_work_of_separation_J_m2": {"r²SCAN": 2.99, "PBEsol": 2.84, "RPBE": 2.09}, "relaxed_work_of_separation_J_m2": {"r²SCAN": 1.09, "PBEsol": 0.99, "RPBE": 0.16}, "where": "The cut leaves 26 O + 14 Mo of the film below it and 18 O + 8 Mo above.", "work_functions_of_the_relaxed_faces_in_r²SCAN_eV": {"lower half": 4.32, "upper half": 5.61}}, "lower Mo | MoO2": {"rigid_work_of_parting_the_whole_film_from_that_lead_J_m2": {"r²SCAN": 7.33, "PBEsol": 7.4, "RPBE": 6.08}}, "MoO2 | upper Mo": {"rigid_work_of_parting_the_whole_film_from_that_lead_J_m2": {"r²SCAN": 6.39, "PBEsol": 6.43, "RPBE": 5.21}}}, "other_samples": [{"r²SCAN_energy_over_the_given_form_J_m2": 0.185, "r²SCAN_specific_resistance_fOhm_m2": 14.5, "r²SCAN_rigid_work_of_separation_J_m2": 2.8, "r²SCAN_relaxed_work_of_separation_J_m2": 1.56, "notes": ["The film is disordered, apart from any layering.", "The cut leaves 38 O + 22 Mo of the film below it and 6 O above.", "As the halves relaxed, 11 of the film's 66 atoms moved by over 0.5 Å, and the furthest went 1.8 Å."]}, {"r²SCAN_energy_over_the_given_form_J_m2": 0.355, "r²SCAN_specific_resistance_fOhm_m2": 23.5, "r²SCAN_rigid_work_of_separation_J_m2": 2.79, "r²SCAN_relaxed_work_of_separation_J_m2": 1.22, "notes": ["The film is disordered, apart from any layering.", "The cut leaves 32 O + 16 Mo of the film below it and 12 O + 6 Mo above.", "As the halves relaxed, 18 of the film's 66 atoms moved by over 0.5 Å, and the furthest went 1.8 Å."]}], "bonds_and_charges_in_r²SCAN": {"MoO2": {"its_atoms": {"O": {"atoms": 44, "mean_bader_charge_e": -1.12, "mean_hirshfeld_moment_muB": 0.01}, "Mo": {"atoms": 22, "mean_bader_charge_e": 1.71, "mean_hirshfeld_moment_muB": 0.13}}, "their_neighbours": {"O-O": {"shortest_A": 2.36}, "O-Mo": {"shortest_A": 1.75, "within_2.53_A": {"for_each_atom": 3.2, "mean_A": 2.06}}, "Mo-O": {"shortest_A": 1.75, "within_2.53_A": {"for_each_atom": 4.7, "mean_A": 2.05}}, "Mo-Mo": {"shortest_A": 2.27, "within_3.48_A": {"for_each_atom": 4.8, "mean_A": 2.94}}}, "the_leads'_atoms_that_it_touches_beyond_that_range": {"Mo": {"atoms": 24, "mean_bader_charge_e": 0.45, "mean_hirshfeld_moment_muB": 0.0}}}, "the leads' deeper relaxed planes": {"lower Mo": {"Mo": {"atoms": 24, "mean_bader_charge_e": 0.03, "mean_hirshfeld_moment_muB": 0.0}}, "upper Mo": {"Mo": {"atoms": 24, "mean_bader_charge_e": 0.03, "mean_hirshfeld_moment_muB": 0.0}}}, "net_bader_charge_e_per_nm2": {"lower Mo": 7.5, "MoO2": -13.7, "upper Mo": 6.3}}, "notes": ["The film is disordered, apart from any layering: in its most ordered slice of 16 heavy atoms, the strongest Bragg peak off the normal has 0.69 of a lattice's amplitude, against 0.67 for random places.", "Of its 44 O atoms, the lower lead bonds to 8 and the upper to 8. So its formula is only what was put in, and its own metal has less O to itself than in bulk MoO2.", "As the halves relaxed, 19 of the film's 66 atoms moved by over 0.5 Å, and the furthest went 2.0 Å.", "In PBEsol and LDA: some or all of the moments that the run started with faded.", "The largest moment between the leads is 1.1 μB in r²SCAN, 0.5 μB in PBEsol and 0.0 μB in LDA.", "r²SCAN found moments of up to 1.1 μB in the stack, 0.9 μB in the lower half, 1.2 μB in the rigid lower half and 1.4 μB in the rigid upper half, counting the slab's far faces.", "PBEsol found moments of up to 0.4 μB in the stack, 0.5 μB in the lower half, 0.5 μB in the rigid lower half and 0.8 μB in the rigid upper half, counting the slab's far faces.", "RPBE found moments of up to 0.7 μB in the stack, 0.7 μB in the lower half, 0.9 μB in the rigid lower half and 1.1 μB in the rigid upper half, counting the slab's far faces."], "structure": {"about": "The relaxed slab. Its first 24 atoms and its next 24 are perfect crystal, which the lower and the upper lead continue.", "cell_A": [[8.9118, 0.0, 0.0], [-4.4559, 9.4524, 0.0], [0.0, 0.0, 43.0]], "atoms_A": [["Mo", 4.456, 3.151, 8.728], ["Mo", 6.684, 1.575, 8.728], ["Mo", 0.0, 0.0, 8.728], ["Mo", -2.228, 7.877, 8.728], ["Mo", 0.0, 6.302, 8.728], ["Mo", 2.228, 4.726, 8.728], ["Mo", 2.228, 1.575, 8.728], ["Mo", 4.456, 0.0, 8.728], ["Mo", 2.228, 7.877, 8.728], ["Mo", 4.456, 6.302, 8.728], ["Mo", -2.228, 4.726, 8.728], ["Mo", 0.0, 3.151, 8.728], ["Mo", 4.456, 1.575, 6.5], ["Mo", 6.684, 0.0, 6.5], ["Mo", 4.456, 7.877, 6.5], ["Mo", -2.228, 6.302, 6.5], ["Mo", 0.0, 4.726, 6.5], ["Mo", 2.228, 3.151, 6.5], ["Mo", 2.228, 0.0, 6.5], ["Mo", 0.0, 7.877, 6.5], ["Mo", 2.228, 6.302, 6.5], ["Mo", 4.456, 4.726, 6.5], ["Mo", 6.684, 3.151, 6.5], ["Mo", 0.0, 1.575, 6.5], ["Mo", 5.975, 4.012, 33.35], ["Mo", -0.709, 2.437, 33.35], ["Mo", 1.519, 0.862, 33.35], ["Mo", -0.709, 8.739, 33.35], ["Mo", 1.519, 7.163, 33.35], ["Mo", 3.747, 5.588, 33.35], ["Mo", 3.747, 2.437, 33.35], ["Mo", 5.975, 0.862, 33.35], ["Mo", 3.747, 8.739, 33.35], ["Mo", -2.937, 7.163, 33.35], ["Mo", -0.709, 5.588, 33.35], ["Mo", 1.519, 4.012, 33.35], ["Mo", 5.975, 5.588, 35.578], ["Mo", -0.709, 4.012, 35.578], ["Mo", 1.519, 2.437, 35.578], ["Mo", 3.747, 0.862, 35.578], ["Mo", 1.519, 8.739, 35.578], ["Mo", 3.747, 7.163, 35.578], ["Mo", 3.747, 4.012, 35.578], ["Mo", 5.975, 2.437, 35.578], ["Mo", 8.203, 0.862, 35.578], ["Mo", -2.937, 8.739, 35.578], ["Mo", -0.709, 7.163, 35.578], ["Mo", 1.519, 5.588, 35.578], ["Mo", 4.289, 7.93, 15.473], ["Mo", -2.016, 6.215, 15.598], ["Mo", -0.09, 4.684, 15.333], ["Mo", 2.382, 3.152, 15.41], ["Mo", 4.411, 1.572, 15.345], ["Mo", 6.735, 0.019, 15.233], ["Mo", 2.219, 6.355, 15.41], ["Mo", 4.486, 4.995, 15.711], ["Mo", 6.758, 3.11, 15.27], ["Mo", -0.026, 1.607, 15.25], ["Mo", -2.265, 9.386, 15.522], ["Mo", -0.049, 7.972, 15.593], ["Mo", 4.485, 6.288, 13.279], ["Mo", 6.641, 4.725, 13.195], ["Mo", 0.059, 3.145, 13.149], ["Mo", 2.248, 1.576, 13.18], ["Mo", 4.424, -0.002, 13.178], ["Mo", 2.198, 7.834, 13.166], ["Mo", 2.256, 4.72, 13.22], ["Mo", 4.45, 3.176, 13.176], ["Mo", 6.642, 1.581, 13.131], ["Mo", 0.04, -0.007, 13.146], ["Mo", -2.232, 7.875, 13.276], ["Mo", -0.007, 6.309, 13.193], ["Mo", 4.448, 4.735, 10.968], ["Mo", 6.691, 3.166, 10.952], ["Mo", -0.005, 1.578, 10.948], ["Mo", 2.236, -0.005, 10.95], ["Mo", -0.017, 7.88, 10.963], ["Mo", 2.244, 6.302, 10.97], ["Mo", 2.237, 3.158, 10.944], ["Mo", 4.449, 1.577, 10.939], ["Mo", 6.68, 0.0, 10.927], ["Mo", 4.458, 7.878, 10.969], ["Mo", -2.235, 6.31, 10.972], ["Mo", 0.001, 4.737, 10.952], ["Mo", 1.525, 8.772, 26.776], ["Mo", 3.615, 7.133, 26.552], ["Mo", 6.032, 5.619, 26.691], ["Mo", -0.749, 3.965, 26.51], ["Mo", 1.511, 2.412, 26.679], ["Mo", 3.703, 0.918, 26.751], ["Mo", -0.715, 7.224, 26.757], ["Mo", 1.441, 5.637, 26.633], ["Mo", 3.655, 4.082, 26.616], ["Mo", 5.91, 2.468, 26.702], ["Mo", 8.016, 0.763, 26.544], ["Mo", -2.982, 8.736, 26.644], ["Mo", 5.969, 0.893, 28.937], ["Mo", 3.76, 8.711, 28.883], ["Mo", -2.956, 7.158, 28.864], ["Mo", -0.7, 5.574, 28.881], ["Mo", 1.483, 4.02, 28.871], ["Mo", 3.724, 2.44, 28.924], ["Mo", -0.714, 8.727, 28.922], ["Mo", 1.53, 7.156, 28.923], ["Mo", 3.748, 5.578, 28.875], ["Mo", 5.972, 4.024, 28.883], ["Mo", -0.72, 2.432, 28.84], ["Mo", 1.468, 0.846, 28.867], ["Mo", 5.989, 2.437, 31.118], ["Mo", 8.205, 0.866, 31.121], ["Mo", -2.935, 8.736, 31.125], ["Mo", -0.714, 7.163, 31.123], ["Mo", 1.526, 5.579, 31.119], ["Mo", 3.746, 4.028, 31.128], ["Mo", 3.73, 0.877, 31.134], ["Mo", 1.519, 8.738, 31.127], ["Mo", 3.749, 7.166, 31.108], ["Mo", 5.98, 5.578, 31.116], ["Mo", -0.708, 4.012, 31.117], ["Mo", 1.506, 2.441, 31.121], ["O", 3.393, 8.164, 21.488], ["Mo", 5.485, 1.075, 24.458], ["O", -1.266, 6.036, 21.556], ["O", 3.757, 3.885, 23.315], ["O", 5.785, 5.129, 22.684], ["O", -1.487, 4.999, 19.253], ["O", 4.179, 2.696, 20.927], ["Mo", 0.008, 5.768, 18.019], ["O", -2.125, 7.002, 25.284], ["O", 3.873, 0.988, 23.212], ["O", 1.726, 9.031, 23.263], ["Mo", 3.746, 1.446, 19.178], ["O", 1.894, 5.741, 19.254], ["Mo", 6.221, 4.809, 20.727], ["O", 2.921, 0.116, 18.363], ["O", 2.793, 8.608, 18.6], ["O", 7.672, 1.347, 20.742], ["O", 1.109, 7.024, 16.933], ["Mo", 1.335, 7.479, 24.474], ["Mo", 2.781, 1.293, 21.56], ["O", 0.58, 3.137, 24.995], ["Mo", -0.087, 2.879, 17.712], ["O", 5.934, 5.544, 17.28], ["Mo", 3.151, 2.369, 24.461], ["O", 0.957, 3.204, 19.373], ["Mo", -1.08, 2.321, 24.255], ["O", -0.329, 7.518, 23.148], ["O", 5.197, 3.188, 16.544], ["O", 1.364, 0.344, 21.038], ["O", 2.154, 0.842, 25.41], ["O", 2.54, 6.46, 23.165], ["O", -0.108, 1.033, 18.477], ["Mo", 2.583, 3.617, 19.974], ["O", -3.36, 7.825, 23.048], ["O", 4.396, 8.662, 25.352], ["O", 0.015, 8.875, 25.394], ["O", 1.834, 4.633, 21.608], ["Mo", 1.85, 4.401, 23.572], ["O", 5.783, 1.918, 18.89], ["Mo", 3.634, 6.841, 19.039], ["O", 4.417, 5.188, 19.961], ["Mo", -2.071, 6.667, 23.273], ["O", 3.627, 6.462, 16.905], ["O", -0.371, 0.867, 23.368], ["O", -3.425, 8.493, 16.901], ["O", -0.46, 7.285, 19.209], ["Mo", 0.001, 7.629, 21.118], ["O", 1.812, 2.452, 22.906], ["Mo", 7.101, 0.83, 17.556], ["Mo", 3.605, 8.442, 23.451], ["O", 1.11, 4.372, 16.915], ["Mo", 6.528, 3.671, 18.087], ["Mo", 6.189, 2.422, 20.943], ["O", 4.487, 5.533, 25.351], ["O", 3.443, 3.14, 18.292], ["O", 1.545, 1.686, 16.531], ["O", 6.17, 2.428, 23.038], ["Mo", 4.218, 9.226, 20.04], ["O", 0.791, 5.549, 24.666], ["O", -1.499, 4.31, 24.489], ["Mo", -1.966, 7.592, 17.911], ["Mo", 2.031, 6.615, 21.118], ["O", -3.519, 7.68, 19.318], ["Mo", 5.397, 3.947, 24.353], ["O", 5.239, 0.218, 16.669], ["O", 4.356, 0.14, 20.741]]}, "run_times": ["r²SCAN relaxation of a bulk crystal, in our DFT code (1 atoms): 4 s on 8 vCPUs (AMD EPYC).", "r²SCAN relaxation of the bulk crystals on their common plane lattice, in our DFT code (1 atoms): 13 s on 8 vCPUs (AMD EPYC).", "melting and quenching of the film with the learned potentials PET-MAD-XS and PET-MAD (186 atoms): 970 s on 16 vCPUs (Intel Xeon).", "r²SCAN relaxation of the stack, in our DFT code, 6 runs (186 atoms): 82 to 162 s each on one H200.", "r²SCAN single point, in our DFT code, 30 runs (60 to 186 atoms): 39 to 555 s each on one H200.", "search for the weakest rigid cut with the learned potentials PET-MAD-XS and PET-MAD, 3 runs (186 atoms): 116 to 176 s each on 16 vCPUs (AMD EPYC).", "r²SCAN single point, in our DFT code, 5 runs (66 to 119 atoms): 48 to 291 s each on one H100.", "r²SCAN relaxation of one of the parted halves, in our DFT code, 4 runs (66 to 100 atoms): 203 to 1,171 s each on 16 vCPUs (AMD EPYC).", "r²SCAN relaxation of one of the parted halves, in our DFT code, 4 runs (100 to 120 atoms): 42 to 78 s each on one H200.", "PBEsol relaxation of a bulk crystal, in our DFT code (1 atoms): 7 s on 8 vCPUs (AMD EPYC).", "PBEsol single point, in our DFT code, 8 runs (60 to 186 atoms): 23 to 129 s each on one H200.", "RPBE relaxation of a bulk crystal, in our DFT code (1 atoms): 6 s on 8 vCPUs (AMD EPYC).", "RPBE single point, in our DFT code, 7 runs (60 to 186 atoms): 23 to 77 s each on one H200.", "RPBE single point, in our DFT code, 2 runs (86 to 126 atoms): 36 to 41 s each on one H100.", "r²SCAN single point, in our DFT code, in which at least one calculation stopped for want of memory, 2 runs: 419 to 446 s each on 16 vCPUs (AMD EPYC).", "PBEsol single point, in our DFT code (126 atoms): 55 s on one H100.", "r²SCAN transmission in our DFT code, 3 runs (306 atoms): 393 to 465 s each on one H200.", "PBEsol transmission in our DFT code (306 atoms): 332 s on one H200.", "LDA transmission in our DFT code (306 atoms): 373 s on one H200.", "r²SCAN transmission in our DFT code (306 atoms): 191 s on one H100.", "r²SCAN relaxation of one of the parted halves, in our DFT code (108 atoms): 83 s on one H100."]}